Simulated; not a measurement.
{"formula": "Sr2Pd3AuSb4", "space_group": "P-4m2", "property": "optical response and colour of a metal", "method": {"name": "r²SCAN", "program": "dft", "known_error": "In our tests on 21 metals, its reflectance near 633 nm missed the measured one by 4 percentage points in the median, but by 19 to 28 in copper, TiN and AuAl₂, and in an earlier test by 38 in VN."}, "notes": ["The spectrum is that of independent particles, without local fields or spin–orbit coupling. The free electrons' damping isn't calculated, but taken as 0.1 eV. The transitions between bands are smeared by 0.1 eV, and their lifetimes, which would smooth peaks and dips, are left out.", "A reflectance is a flat surface's at normal incidence, and the colour is that of its mirror reflection in daylight. They and ε are means over polarisations. The film is free-standing and has that mean ε, and the sunlight is AM1.5G. The sphere is far smaller than the wavelength, and a value for a range is a mean over photon energy.", "The lowest plasmon is taken as the first energy at which ε₁ rises through zero with an ε₂ under 2, or under 5 if that zero is sharp. The strongest peak of energy loss can lie far higher. Over 8 eV ε₁ often grazes zero, so the plasmon can be many eV wide, and another zero could have counted. Its energy hasn't been tested against measurement."], "structure": {"cell": {"a": 4.698, "c": 10.849}, "sites": [["Sr", "2g", 0, 0.5, 0.2432], ["Pd", "1a", 0, 0, 0], ["Pd", "2g", 0, 0.5, 0.6239], ["Au", "1b", 0.5, 0.5, 0], ["Sb", "1c", 0.5, 0.5, 0.5], ["Sb", "1d", 0, 0, 0.5], ["Sb", "2g", 0, 0.5, 0.8665]], "relaxed_in": "r²SCAN", "starting_structure": "a calculated one from the Alexandria database"}, "values": {"unscreened_plasma_energy_of_free_electrons_eV": 4.2, "least_unscreened_plasma_energy_over_polarisations_eV": 3.56, "polarisation_of_plasmon_and_onset": "across c", "lowest_plasmon_eV": 13.34, "interband_onset_eV": null, "reflectance_percent": {"450 nm": 35, "550 nm": 39, "633 nm": 53, "650 nm": 55}, "permittivity_at_633_nm": {"ε1": -4.2, "ε2": 7.9}, "interband_ε2": {"0.5 eV": 70, "0.75 eV": 46, "1 eV": 32, "1.25 eV": 21, "1.5 eV": 13, "2 eV": 7.4, "3 eV": 8.0, "5 eV": 7.9}, "plasmonic_quality_−ε1/ε2_at_633_nm": 0.53, "colour_CIELAB": {"L*": 70, "a*": 10, "b*": 7, "C*": 12}, "sunlight_absorbed_by_an_opaque_piece_percent": 42, "daylight_through_a_10_nm_film_percent": 49, "width_of_hyperbolic_range_eV": 0.0, "absorption_of_a_small_sphere_in_water_um2_per_um3": {"400 to 700 nm": 26, "700 to 1350 nm": 6.9}, "mean_interband_ε2_from_800_to_2500_nm": 34}, "ground_state": {"method": "r²SCAN", "program": "dft", "energy_above_hull_meV_per_atom": 31, "magnetic_order": "none"}, "notes_on_the_results": {"notes": ["The free electrons' plasma energy is 4.20 eV (4.5 across c and 3.6 along c). The plasmon is given for light polarised across c, where the crystal conducts best. That polarisation's ε₁ first rises through zero at 2.31 eV, but with an ε₂ of 8.2 that is too damped to count as a plasmon. The lowest zero that is sharp, or has little loss, is the plasmon at 13.34 eV.", "Up to 8 eV, the mean ε₂ of the transitions between bands has a local peak of 8.9 at 3.2 eV. For light polarised across c, the ε₂ of the transitions between bands is already over 1 at 0.3 eV, the lowest energy that is looked at, so no onset is given. A clear window, in which it stays under 1 just above the plasmon, is looked for only where the plasmon lies under 5 eV.", "Between 0.5 and 5 eV, a small sphere of it in water absorbs with its most prominent peak at 2.13 eV, where its cross-section for each volume is 30 μm² per μm³ and ε is −1.8 + 6.1i. By 5 eV that cross-section has risen further, to 57. The sphere's plasmon needs ε₁ near −3.5 and a small ε₂.", "From 6.99 eV to 7.35 eV, ε₁ is negative for one polarisation and positive for another, and that is the widest of several such stretches. But to count as hyperbolic it has to be larger in size than ε₂ in both, and no such range is 0.05 eV wide. Within that stretch it comes nearest at 7.16 eV, where ε is −1.2 + 4.3i across c and 0.37 + 4.6i along c."]}, "run_times": {"this_property": ["r²SCAN single point with independent-particle optics (10 atoms, 256 k-points, 128-point k-mesh for the optics, 170 bands, k·p interpolation between the k-points): 3.4 min on 4 vCPUs (AMD EPYC)."]}}